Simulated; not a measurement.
{"property": "core-level binding energies and their shifts (XPS)", "surface": "Mo(110), with half a layer of O in threefold hollows (2×1)", "species": "HCl (hydrogen chloride), after a reaction on the surface. It is split into Cl (bonded to the surface's Mo) and H (bonded to the surface's Mo). Within the adsorbate 1 Cl–H bond opened.", "structure_from": "r²SCAN+rVV10 in our DFT code relaxed it, after a search with a learned potential. That search was for the whole adsorbate and met this product on the way, so other products may lie lower, and the barrier to it wasn't calculated. In that functional it lies at -2.14 eV from the clean slab and the free adsorbate.", "series": ["Core levels of the products of the adsorption of the hydrides of Si, P, S and Cl on Mo(110), with half a layer of O in threefold hollows (2×1), changing the element", "Core levels of the products of the adsorption of the hydrogen halides on Mo(110), with half a layer of O in threefold hollows (2×1), changing the halogen", "Core levels of the products of the adsorption of chlorinating gases on Mo(110), with half a layer of O in threefold hollows (2×1), changing the gas", "Core levels of the products of the adsorption of HCl on metals with adsorbed O, changing the metal, with its usual cover of O", "Core levels of the products of the adsorption of HCl on the metals, nitrides and oxides that meet in selective deposition, changing the surface"], "slab": "The slab was cut from the bulk crystal, with 4 atomic layers. The lowest 2 are held at the bulk's places. Here its cell has 64 Mo, 8 O, Cl and H in all, on 1.12 nm², which makes 0.89 of the added species per nm². The pattern of O is borrowed from W(110).", "definition": "A binding energy is the energy that takes one electron out of that atom's core shell, with the other electrons relaxed and the nuclei held, as in the main line of an X-ray photoelectron spectrum (XPS). It counts from the Fermi level. For a shift from a gas, the clean face's work function is added. A shift is this line less the other, so that a positive one is a higher binding energy. Its initial-state part is the change in the depth of the shell's Kohn–Sham level without a hole, and its final-state part is the rest, which is negative where the hole is better screened. Satellites, multiplets and vibrations are left out.", "method": "Plane-wave PAW DFT in VASP 6.6.1, in r²SCAN, RPBE and PBEsol, all on that one structure, with a cutoff of 450 eV, real-space projectors, Gaussian smearing of 0.15 eV, a Γ-centred 3×3 mesh, and the Coulomb kernel cut off across the vacuum. The PAW files are Mo_sv, O, Cl_GW and H. Each energy is the difference of two self-consistent total energies, with and without the hole (ΔSCF). The hole is spherical and has no spin, and the rest of the core is frozen. The runs have no spin. The electron goes to the Fermi level. Our own classical correction, for a charge and its mirror image with the calculated dipole, takes out the repulsion of the hole's periodic images. Charges are Bader's, from critic2, and count the hole's own. They're only a rough guide to a shift, since a hole makes its atom's basin swell, and the border between two atoms of one element moves easily. So a species' gain of Bader electrons overstates what the hole draws from the slab, most of all where its atom is bonded to the surface. A bond here is a distance within about 0.4 Å of the sum of two covalent radii.", "scale": "The calculation gives only differences, so each functional is made to match one measured line of each element, which no shift depends on: Cl 2p3/2 at 207.39 eV in HCl gas (as given by Beach, 1985); Mo 3d5/2 at 227.9 eV from the Fermi level in molybdenum (as given by the X-Ray Data Booklet).", "known_errors": "Our lab check was on faces of metals, clean and with atoms or small molecules. r²SCAN missed 19 measured shifts of the substrate's own top atoms by 0.07 eV on average, or 20% of their mean size (RPBE by 0.06 eV and PBEsol by 0.06 eV), and by 0.1 at most, and had the right sign in 15 of the 15 of 0.2 eV or more. It missed 34 binding energies by 0.20 eV on average, or 0.05% (RPBE by 0.26 eV and PBEsol by 0.27 eV), and by 0.7 at most. In a change of those from one species or surface to another it missed by 0.29 eV, or 23% of the changes' mean size. That met our own marks. On the molecules by which we chose the PAW files, r²SCAN's shifts differed on average from those of all-electron PySCF, whose whole core relaxes, by 0.09 eV for Cl (3%; 7 molecules; 0.03 eV in the final-state part alone) and 0.17 eV for Mo (3%; 4 molecules; 0.04 eV in the final-state part alone). In tests on Al, Cu or Ru, a line moved by 0.02 eV on average and 0.07 at most with the holes twice as far apart, at the same coverage (6 holes, in PBEsol); by 0.01 eV on average and 0.02 at most with a finer k-mesh (6 holes, in PBEsol); by 0.04 eV on average and 0.14 at most with a cutoff of 600 eV and exact projectors (6 holes, in r²SCAN). At the top of a tall species the holes' distance moved one by 0.11 eV. No thicker slab of a metal was tested. No shift of a surface species from a free molecule was checked against measurements, and such a one also has the error of the face's vacuum level. The lines are for this coverage, and include the field of the species in the other cells. In three PBEsol tests outside metals, a quarter of the coverage moved a line by 0.14 to 0.37 eV, or 14 to 27% of the species' change to the vacuum level. A line also depends on its structure: bonds 0.02 Å shorter moved one molecule's Hf 4f by 0.22 eV.", "not_calculated": "The lines of 1 further sort of atom in or beside the species.", "substrate": {"about": "Its own lines are of a hole in a supercell of 64 atoms of the bulk crystal, at the slab's calculated lattice. The scales' crystals have lattices of their own, so even a pure metal's line can differ a little from the one that sets its scale.", "binding_energy_eV": {"Mo 3d5/2": {"r²SCAN": 227.9, "RPBE": 227.9, "PBEsol": 227.9}}, "clean_face's_work_function_eV": {"r²SCAN": 5.09, "RPBE": 4.9, "PBEsol": 5.16}, "work_function_with_the_species_in_r²SCAN_eV": 5.2}, "lines": [{"line": "Cl 2p3/2", "atom": "Cl1", "which_is": "Cl, bonded to 3 Mo of the surface", "atoms_like_it_with_itself": 1, "bond_lengths_ang": {"surface Mo": [2.49, 2.59, 2.61]}, "height_over_the_clean_face's_outermost_heavy_atom_ang": 0.8, "binding_energy_eV": {"r²SCAN": 198.86, "RPBE": 198.93, "PBEsol": 198.99}, "shifts": [{"from": "free HCl's Cl bonded to H", "eV": {"r²SCAN": -3.43, "RPBE": -3.56, "PBEsol": -3.25}, "initial-state_part_in_r²SCAN_eV": 0.87, "final-state_part_in_r²SCAN_eV": -4.3}], "in_r²SCAN": {"bader_charge_without_and_with_the_hole_e": [-0.53, -0.03], "species'_gain_of_bader_electrons_with_the_hole": 0.5, "correction_for_the_hole's_images_already_included_eV": -0.01}}, {"line": "Mo 3d5/2", "atom": "Mo2", "which_is": "surface Mo bonded to H, O and 10 Mo, and to Cl of the species", "atoms_like_it_with_itself": 1, "bond_lengths_ang": {"H": [2.08], "O": [2.08], "Mo": "2.68 to 3.19", "species Cl": [2.49]}, "height_over_the_clean_face's_outermost_heavy_atom_ang": -1.1, "binding_energy_eV": {"r²SCAN": 228.27, "RPBE": 228.23, "PBEsol": 228.22}, "shifts": [{"from": "the substrate's own line", "eV": {"r²SCAN": 0.38, "RPBE": 0.33, "PBEsol": 0.33}, "initial-state_part_in_r²SCAN_eV": 0.52, "final-state_part_in_r²SCAN_eV": -0.14}], "in_r²SCAN": {"bader_charge_without_and_with_the_hole_e": [0.64, 0.18], "correction_for_the_hole's_images_already_included_eV": 0.0}}, {"line": "Mo 3d5/2", "atom": "Mo3", "which_is": "surface Mo bonded to H, O and 10 Mo", "atoms_like_it_with_itself": 1, "bond_lengths_ang": {"H": [1.85], "O": [2.04], "Mo": "2.66 to 3.19"}, "height_over_the_clean_face's_outermost_heavy_atom_ang": -1.1, "binding_energy_eV": {"r²SCAN": 228.12, "RPBE": 228.08, "PBEsol": 228.07}, "shifts": [{"from": "the substrate's own line", "eV": {"r²SCAN": 0.23, "RPBE": 0.18, "PBEsol": 0.17}, "initial-state_part_in_r²SCAN_eV": 0.3, "final-state_part_in_r²SCAN_eV": -0.07}], "in_r²SCAN": {"bader_charge_without_and_with_the_hole_e": [0.53, 0.08], "correction_for_the_hole's_images_already_included_eV": 0.0}}, {"line": "Mo 3d5/2", "atom": "Mo4", "which_is": "surface Mo bonded to O and 10 Mo, and to Cl of the species", "atoms_like_it_with_itself": 1, "bond_lengths_ang": {"O": [2.07], "Mo": "2.61 to 3.21", "species Cl": [2.61]}, "height_over_the_clean_face's_outermost_heavy_atom_ang": -1.1, "binding_energy_eV": {"r²SCAN": 228.11, "RPBE": 228.06, "PBEsol": 228.07}, "shifts": [{"from": "the substrate's own line", "eV": {"r²SCAN": 0.22, "RPBE": 0.17, "PBEsol": 0.17}, "initial-state_part_in_r²SCAN_eV": 0.36, "final-state_part_in_r²SCAN_eV": -0.14}], "in_r²SCAN": {"bader_charge_without_and_with_the_hole_e": [0.48, 0.04], "correction_for_the_hole's_images_already_included_eV": 0.0}}, {"line": "Mo 3d5/2", "atom": "Mo5", "which_is": "surface Mo bonded to 2 O and 10 Mo, and to Cl of the species", "atoms_like_it_with_itself": 1, "bond_lengths_ang": {"O": [2.05, 2.08], "Mo": "2.68 to 3.17", "species Cl": [2.59]}, "height_over_the_clean_face's_outermost_heavy_atom_ang": -1.1, "binding_energy_eV": {"r²SCAN": 228.34, "RPBE": 228.3, "PBEsol": 228.3}, "shifts": [{"from": "the substrate's own line", "eV": {"r²SCAN": 0.45, "RPBE": 0.4, "PBEsol": 0.4}, "initial-state_part_in_r²SCAN_eV": 0.57, "final-state_part_in_r²SCAN_eV": -0.12}], "in_r²SCAN": {"bader_charge_without_and_with_the_hole_e": [0.74, 0.28], "correction_for_the_hole's_images_already_included_eV": 0.0}}], "agreement_of_the_functionals": {"shifts_whose_sign_they_agree_on": 5, "shifts_whose_sign_they_disagree_on": 0, "their_mean_span": "0.10 eV, or 11% of the shifts' mean size"}, "clean_face's_top_atoms'_binding_energies_in_r²SCAN_eV": ["Mo bonded to 2 O and 10 Mo, 1.1 Å deep: 228.29", "Mo bonded to O and 10 Mo, 1.2 Å deep: 228.05", "Mo bonded to 14 Mo, 3.4 Å deep: 228.01"], "structure": {"about": "In Å, with z along the outward normal. The atoms with lines are numbered, and the rest of the species and the slab's nearest atoms follow.", "cell_ang": [[10.891, 0.0, 0.0], [-3.63, 10.268, 0.0], [0.0, 0.0, 19.0]], "atoms": ["Cl1 0.00 0.00 0.00", "Mo2 1.25 -0.91 -1.95", "Mo3 2.15 -3.45 -1.99", "Mo4 0.28 1.68 -1.97", "Mo5 -1.42 -0.95 -1.94", "H 0.94 -2.64 -0.85", "O 3.62 -2.63 -0.84", "O -2.89 -0.01 -0.86", "O 1.78 2.54 -0.84", "O 2.78 -0.05 -0.82", "O -1.92 -2.63 -0.82", "Mo -2.33 1.61 -1.98", "Mo -0.50 -3.54 -1.96", "Mo 3.13 -2.24 -4.16", "Mo -0.59 4.23 -2.02", "Mo 2.22 0.34 -4.15", "Mo -0.50 0.33 -4.20", "Mo 1.32 -4.79 -4.22", "Mo 1.33 2.90 -4.18", "Mo 0.40 -2.23 -4.20", "Mo -2.31 -2.25 -4.20", "Mo -4.23 -0.88 -2.05", "Mo 4.09 -1.00 -1.98", "Mo 4.98 -3.57 -1.98", "Mo 3.16 1.57 -1.97", "Mo -1.41 2.90 -4.22", "O 0.82 5.07 -0.86", "Mo -3.31 -3.42 -2.05", "Mo -3.21 0.33 -4.18"]}, "run_times": ["the ground state of a slab in VASP, in PBEsol and then RPBE and then r²SCAN (74 atoms): 3,248 s on 16 vCPUs (AMD EPYC).", "a core hole of a slab in VASP, in PBEsol and then RPBE and then r²SCAN, 5 runs (74 atoms): 1,990 to 3,605 s each on 16 vCPUs (AMD EPYC, Intel Xeon)."]}